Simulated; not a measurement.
{"subject": "Diffusion of one Mo adatom at a close-packed step, with Ni in every second site of its edge, of Mo(110)", "series": ["Mo adatoms at a close-packed step of Mo(110), with a solute in its edge, in which the solute changes"], "substrate": "The cell has Mo₇₈Ni₂ and one adatom, in 10.84 × 11.71 Å at 90°, and is 24.6 Å high. It was cut from the bcc crystal (a = 3.130 Å in PBEsol), with close-packed rows along x, and its lowest 40 atoms are held. The slab is the vicinal (5 4 1) face, whose straight steps have no kinks and lie only four or five rows apart. The added element's arrangement is a chosen model, and wasn't compared with others, such as mixed, clustered or misfitted ones. The clean slab was relaxed in each semilocal method, also from one random shake, which found nothing lower by over 0.02 eV. No other reconstruction was tried, whatever the real face does.", "method": {"PBEsol": "Plane-wave PAW in the DFT code, with a cutoff of 420 eV (the middle of a smooth one), 3 × 3 k-points centred on Γ, Gaussian smearing of 0.15 eV extrapolated to zero, and a dipole correction. Sites and saddles were run without spin, unless a test of each found a lower magnetic state. Each site and saddle is converged to 0.03 eV/Å on DFT's own forces, and each saddle's DFT curvature along its path is negative or nearly zero, unless a doubt says otherwise. Forces had an SCF tolerance of 1e-6 eV an atom, which is looser than the default. Each energy had the default, and the program's search for lower electronic states. In a magnetic slab that search keeps the order of the slab's moments.", "r²SCAN+rVV10": "Converged in the same way at its own lattice constant (+0.4%), with a cutoff of 510 eV. PBEsol's points didn't give its barriers, so it had a search of its own, from those paths.", "RPBE": "Converged in the same way at its own lattice constant (+1.4%), with a cutoff of 420 eV. Its points began at PBEsol's, and it had no search of its own for other sites or paths.", "search": "The learned potential PET-OMat-S v1.0.0 and then PET-OMAD-S v1.0.0, corrected to this case's 67 PBEsol points, proposed the structures. From 37 unlike places it found 10 sites and traced 16 paths between sites, and 5 exchanges with one surface atom, of which DFT followed the lowest if it came within about 0.6 eV of the hops. Every energy here is DFT's, but which sites a saddle joins, and the stability of each point in other directions, rest on that corrected potential.", "left_out": "The energies have no zero-point or thermal part, and no spin–orbit coupling. The cell is neutral, and the surface has no defects but those named."}, "known_errors": ["Against 5 measured barriers along steps, r²SCAN+rVV10's median error is 35% (0.27 eV), and against 10 measured Ehrlich–Schwoebel barriers it is 0.15 eV (120% of their mean size), with 0.68 eV the worst. PBEsol's are 39% and 136%, and RPBE's 30% and 98%. Always guessing the median measured value would err by 18% and 0.05 eV (44%), so both miss our marks. It was noticed afterwards that one measured descent probably counts from a trap at the step's brink. Counted so, r²SCAN+rVV10's median error falls to 0.10 eV (85%), which still misses. Real steps have kinks, at which descent can be easier. On flat faces, mostly of metals, r²SCAN+rVV10's barriers have a median error of 26% against 87 measurements, which misses our mark of 20%.", "Against 26 measured adsorption energies of metal atoms, nearly all on metals, r²SCAN+rVV10's median error is 26% (0.53 eV; always guessing the measured median gives 15%), and it binds too strongly in 21. That misses our mark of 10%.", "A harder search from other starts, begun on another potential, was made for 7 random cases of this sort (1 slower one had not ended, and may do worse). It changed none of 27 barriers by over 0.03 eV, and 1 more had a value in only one of the searches. Rearranged structures are only met by chance, and it met one over 0.1 eV below the usual search's lowest in none of those cases.", "In 4 random cases at steps, one more layer with a finer k-mesh and more vacuum changed barriers by a mean of 0.02 eV (4% of their mean size) and at most 0.05 eV, and adsorption energies by a mean of 0.01 eV (1% or less of their mean size) and at most 0.01 eV. It changed one case's Ehrlich–Schwoebel barriers by more, from +0.09 to -0.06 eV by a hop, and from -0.07 to -0.16 by exchange. Wider terraces weren't tried. "], "meanings": "An adsorption energy is from the clean slab and the free atom, and is negative where the atom binds. The terrace's hop runs along the step, between the first and second rows behind the edge's own. A barrier for descending counts from the lowest site at the brink, or from the terrace's if the brink has none. An Ehrlich–Schwoebel barrier is the descent's saddle less that of the terrace's hop. In an exchange the adatom takes the place of an atom of the edge, and pushes it out to the step's foot. Exchange on the terrace and along the foot isn't covered, though on some (100) faces it is the terrace's easier move.", "doubts": ["Some of these results are doubtful; see the notes after them."], "energies_eV": {"barrier for hopping along the step's foot": {"PBEsol": 0.685, "r²SCAN+rVV10": 0.702, "RPBE": 0.672}, "barrier for descending by a hop": {"PBEsol": 1.232, "RPBE": 1.322}, "Ehrlich–Schwoebel barrier, by a hop": {"PBEsol": 1.062, "RPBE": 1.192}, "barrier for descending by exchange": {"PBEsol": 0.353, "r²SCAN+rVV10": 0.304, "RPBE": 0.364}, "Ehrlich–Schwoebel barrier, by exchange": {"PBEsol": 0.183, "r²SCAN+rVV10": 0.227, "RPBE": 0.234}, "energy at the step's foot, from the terrace": {"PBEsol": -0.652, "r²SCAN+rVV10": -0.64, "RPBE": -0.509}, "adsorption energy at the step's foot": {"PBEsol": -6.55, "r²SCAN+rVV10": -5.419, "RPBE": -5.176}, "adsorption energy in the rearranged structure": {"PBEsol": -6.971}}, "agreement_between_methods": ["The barrier for hopping along the step's foot spans 0.030 eV among these 3 methods, or 4% of their mean size.", "The adsorption energy at the step's foot spans 1.374 eV among these 3 methods, or 24% of their mean size.", "Of descent by a hop and descent by exchange, descent by exchange is lower in PBEsol, r²SCAN+rVV10 and RPBE.", "They agree on the sign of each energy that more than one of them gives."], "rates_per_second": {"about": "At 25, 100, 250 and 400 °C, for crossing one copy of that saddle from the site that its barrier counts from, by transition-state theory with no tunnelling or recrossing. Every method takes PBEsol's prefactors, which treat the adatom alone, on a held slab, as a quantum harmonic oscillator. The prefactors haven't been checked against measurements, and an error of 0.1 eV in a barrier changes a rate 49-fold at 25 °C and 5.6-fold at 400 °C.", "hopping on the terrace": {"prefactor": "2.1e12, 2.1e12, 2.1e12, 2.1e12 (from vibrations of 1.9, 4.1 and 7.2 THz at the site, and 3.8 and 7.1 THz across the saddle)", "PBEsol": "3.2e0, 7.5e2, 3.8e5, 1.2e7", "r²SCAN+rVV10": "1.7e1, 2.9e3, 1.0e6, 2.6e7", "RPBE": "1.8e1, 3.0e3, 1.0e6, 2.7e7", "fastest_over_slowest": "5.8, 4.1, 2.7, 2.2"}, "hopping along the step's foot": {"prefactor": "3.4e12, 3.4e12, 3.4e12, 3.4e12 (from vibrations of 2.6, 3.2 and 6.6 THz at the site, and 2.6 and 6.5 THz across the saddle)", "PBEsol": "9.0e0, 1.9e3, 8.6e5, 2.5e7", "r²SCAN+rVV10": "4.7e0, 1.1e3, 5.9e5, 1.9e7", "RPBE": "1.5e1, 2.9e3, 1.1e6, 3.2e7", "fastest_over_slowest": "3.2, 2.5, 1.9, 1.7"}, "descending by a hop": {"prefactor": "2.1e12, 2.1e12, 2.1e12, 2.1e12 (assumed to be that for hopping on the terrace, so these rates may be tenfold off or more)", "PBEsol": "3.2e-9, 4.9e-5, 2.9e0, 1.3e3", "r²SCAN+rVV10": "5.3e-3, 4.6e0, 1.0e4, 7.2e5", "RPBE": "9.6e-11, 3.0e-6, 3.9e-1, 2.7e2", "fastest_over_slowest": "5.5e7, 1.5e6, 2.6e4, 2.7e3"}, "descending by exchange": {"prefactor": "2.1e12, 2.1e12, 2.1e12, 2.1e12 (assumed to be that for hopping on the terrace, so these rates may be tenfold off or more)", "PBEsol": "2.3e6, 3.6e7, 8.5e8, 4.8e9", "r²SCAN+rVV10": "1.6e7, 1.7e8, 2.5e9, 1.1e10", "RPBE": "1.5e6, 2.6e7, 6.6e8, 4.0e9", "fastest_over_slowest": "10, 6.5, 3.8, 2.8"}}, "sites_and_saddles_in_PBEsol": {"terrace site": {"nearest_neighbours_A": "1 Mo at 2.34, 1 Mo at 2.36, 1 Mo at 2.77", "distance_beyond_the_edge's_row_A": -3.74, "height_over_the_edge's_row_A": 1.89, "most_displaced_atom_of_the_slab": "Mo, by 0.10 Å", "adatom's_Bader_charge_e": -0.11, "adatom's_Hirshfeld_moment_muB": 0.0, "change_in_the_work_function_eV": -0.28, "atoms_around_the_adatom_A": "Mo 0.00 0.00 0.00; Mo -0.86 -1.60 -1.48; Mo 0.95 0.89 -1.96; Mo -1.79 0.94 -1.89; Mo 1.88 -1.65 -1.45; Mo 0.04 -0.77 -3.84"}, "saddle on the terrace": {"energy_over_the_terrace_site_eV": 0.7, "nearest_neighbours_A": "1 Mo at 2.31, 1 Mo at 2.34", "distance_beyond_the_edge's_row_A": -3.66, "height_over_the_edge's_row_A": 1.9, "most_displaced_atom_of_the_slab": "Mo, by 0.17 Å", "adatom's_Bader_charge_e": -0.07, "adatom's_Hirshfeld_moment_muB": 0.0, "change_in_the_work_function_eV": -0.26, "adatom's_rough_share_of_the_motion_along_the_path": 0.94, "atoms_around_the_adatom_A": "Mo 0.00 0.00 0.00; Mo -0.43 1.06 -2.01; Mo 0.47 -1.68 -1.56; Mo -2.19 -1.39 -1.48; Mo 2.24 0.92 -1.91; Mo 3.16 -1.48 -1.51; Mo -3.16 1.03 -1.97; Mo -1.34 -0.70 -3.83; Mo 1.38 -0.65 -3.85"}, "site at the brink": {"energy_over_the_terrace_site_eV": 0.53, "nearest_neighbours_A": "1 Mo at 2.25, 1 Mo at 2.33", "distance_beyond_the_edge's_row_A": -1.07, "height_over_the_edge's_row_A": 1.81, "most_displaced_atom_of_the_slab": "Ni, by 0.11 Å", "adatom's_Bader_charge_e": -0.02, "adatom's_Hirshfeld_moment_muB": 0.0, "change_in_the_work_function_eV": -0.25, "atoms_around_the_adatom_A": "Mo 0.00 0.00 0.00; Mo -0.95 -1.42 -1.47; Mo 0.76 1.07 -1.93; Ni 1.66 -1.33 -1.66; Mo -1.96 1.05 -1.91; Mo -0.10 -0.64 -3.78; Mo 3.50 0.98 -1.95"}, "saddle of the descent by a hop": {"energy_over_the_terrace_site_eV": 1.761, "nearest_neighbours_A": "1 Mo at 2.12, 1 Ni at 2.23", "distance_beyond_the_edge's_row_A": 0.38, "height_over_the_edge's_row_A": 0.78, "most_displaced_atom_of_the_slab": "Mo, by 0.84 Å", "adatom's_Bader_charge_e": 0.03, "adatom's_Hirshfeld_moment_muB": 0.0, "change_in_the_work_function_eV": -0.18, "adatom's_rough_share_of_the_motion_along_the_path": 0.4, "atoms_around_the_adatom_A": "Mo 0.00 0.00 0.00; Mo 2.05 0.09 -0.54; Ni -1.92 0.33 -1.08; Mo 0.31 2.47 -1.17; Mo 0.34 -1.46 -2.35; Mo -0.56 0.98 -3.04; Mo -2.41 -1.60 -2.56; Mo 2.14 0.99 -3.07; Mo -2.42 2.77 -1.23"}, "saddle of the descent by exchange": {"energy_over_the_terrace_site_eV": 0.883, "nearest_neighbours_A": "1 Mo at 2.26, 1 Ni at 2.31", "distance_beyond_the_edge's_row_A": -0.95, "height_over_the_edge's_row_A": 1.68, "most_displaced_atom_of_the_slab": "Ni, by 0.31 Å", "adatom's_Bader_charge_e": 0.02, "adatom's_Hirshfeld_moment_muB": 0.0, "change_in_the_work_function_eV": -0.23, "adatom's_rough_share_of_the_motion_along_the_path": 0.92, "atoms_around_the_adatom_A": "Mo 0.00 0.00 0.00; Mo -0.54 1.27 -1.79; Ni 0.54 -1.49 -1.68; Mo -2.08 -1.09 -1.36; Mo 2.17 1.07 -1.76; Mo 3.14 -1.23 -1.44; Mo -3.27 1.19 -1.83; Mo -1.40 -0.51 -3.66; Mo 1.29 -0.44 -3.71"}, "site at the step's foot": {"energy_over_the_terrace_site_eV": -0.652, "nearest_neighbours_A": "1 Mo at 2.38, 1 Mo at 2.46, 1 Mo at 2.60", "distance_beyond_the_edge's_row_A": 2.45, "height_over_the_edge's_row_A": -0.08, "most_displaced_atom_of_the_slab": "Mo, by 0.17 Å", "adatom's_Bader_charge_e": -0.07, "adatom's_Hirshfeld_moment_muB": 0.0, "change_in_the_work_function_eV": -0.11, "atoms_around_the_adatom_A": "Mo 0.00 0.00 0.00; Mo 0.83 0.65 -2.13; Mo -0.92 2.26 -0.32; Mo -0.98 -1.78 -1.61; Mo -1.98 0.67 -2.02; Ni 1.71 2.45 -0.50; Mo 1.74 -1.86 -1.63; Mo -0.08 3.15 -2.55; Mo 3.52 0.69 -2.05; Mo -0.12 -1.01 -4.01"}, "saddle along the step's foot": {"energy_over_the_terrace_site_eV": 0.033, "nearest_neighbours_A": "1 Mo at 2.36, 1 Mo at 2.44, 1 Mo at 2.57", "distance_beyond_the_edge's_row_A": 2.4, "height_over_the_edge's_row_A": -0.08, "most_displaced_atom_of_the_slab": "Ni, by 0.20 Å", "adatom's_Bader_charge_e": -0.03, "adatom's_Hirshfeld_moment_muB": 0.0, "change_in_the_work_function_eV": -0.06, "adatom's_rough_share_of_the_motion_along_the_path": 0.91, "atoms_around_the_adatom_A": "Mo 0.00 0.00 0.00; Mo -0.39 0.68 -2.23; Mo 0.75 2.30 -0.29; Mo 0.60 -1.91 -1.61; Ni -1.93 2.27 -0.54; Mo 2.37 0.55 -1.97; Mo -2.09 -1.87 -1.63; Mo -3.06 0.56 -2.01; Mo 3.31 -1.91 -1.65; Ni 3.37 2.44 -0.52"}, "rearranged structure": {"energy_over_the_terrace_site_eV": -1.073, "nearest_neighbours_A": "1 Mo at 2.54, 1 Ni at 2.56, 2 Mo at 2.63, 1 Mo at 2.64, 1 Mo at 2.70, 1 Mo at 2.98", "distance_beyond_the_edge's_row_A": 0.01, "height_over_the_edge's_row_A": 0.08, "most_displaced_atom_of_the_slab": "Ni, by 2.60 Å, with its neighbours 1 Mo at 2.35, 1 Mo at 2.52, 1 Mo at 2.56, 1 Mo at 2.61 Å", "adatom's_Bader_charge_e": -0.04, "adatom's_Hirshfeld_moment_muB": 0.0, "change_in_the_work_function_eV": 0.03, "atoms_around_the_adatom_A": "Mo 0.00 0.00 0.00; Mo 0.89 0.74 -2.26; Ni 0.79 -2.43 0.17; Mo -0.86 2.45 -0.44; Mo -0.90 -1.79 -1.72; Mo -2.64 -0.01 -0.05; Mo 2.70 -0.02 -0.05; Mo -1.80 0.74 -2.26; Mo 1.87 2.41 -0.43; Mo 1.89 -1.75 -1.79"}}, "clean_surface": {"work_function_eV": {"PBEsol": 4.47, "r²SCAN+rVV10": 4.47, "RPBE": 4.2}, "largest_Hirshfeld_moment_of_an_atom_muB": {"PBEsol": 0.0, "r²SCAN+rVV10": 0.27, "RPBE": 0.0}}, "free_atom": {"moment_muB": {"PBEsol": 6.0, "r²SCAN+rVV10": 6.0, "RPBE": 6.0}}, "notes_on_the_results": {"doubts": ["The search met a structure in which the atom has gone beneath the surface, or displaced or reacted with its atoms, and which is 0.42 eV lower in PBEsol and 0.41 eV lower in r²SCAN+rVV10. So any barriers are those of a metastable adatom, and the barrier to that structure, which wasn't calculated, may be lower.", "The separate search in r²SCAN+rVV10 gave a lower barrier for descending by a hop. Its saddle isn't quite PBEsol's, so the difference may be a missed path's, and not the functional's.", "The clean slab is magnetic in r²SCAN+rVV10 (up to 0.27 μB on an atom), but not in PBEsol and RPBE. That magnetism may be an error of the functional, which its values then carry."]}, "run_times": ["r²SCAN+rVV10 relaxation of a bulk metal in the DFT code (1 atoms): 9 s on 8 vCPUs (AMD EPYC).", "r²SCAN+rVV10 relaxation of a clean slab (80 atoms): 3,562 s on 16 vCPUs (Intel Xeon).", "PBEsol relaxation of a bulk metal in the DFT code (1 atoms): 7 s on 8 vCPUs (AMD EPYC).", "PBEsol relaxation of a clean slab, 2 runs (80 atoms): 219 to 381 s each on 16 vCPUs (AMD EPYC).", "search for sites and paths on the learned potential PET-OMat-S v1.0.0 (81 atoms): 469 s on 8 vCPUs (AMD EPYC).", "PBEsol single points that steer the search in the DFT code, 13 runs (81 atoms): 92 to 838 s each on 16 vCPUs (AMD EPYC, Intel Xeon).", "search for sites and paths on the learned potential PET-OMAD-S v1.0.0, corrected to the DFT points so far, 9 runs (81 atoms): 270 to 733 s each on 8 vCPUs (AMD EPYC, Intel Xeon).", "PBEsol points that settle a minimum, and its search for lower states, in the DFT code, 4 runs (81 atoms): 407 to 1,141 s each on 16 vCPUs (Intel Xeon).", "PBEsol points that settle a saddle, and its search for lower states, in the DFT code, 6 runs (81 atoms): 398 to 809 s each on 16 vCPUs (AMD EPYC, Intel Xeon).", "search for sites and paths on the learned potential PET-OMAD-S v1.0.0, corrected to the DFT points so far, 12 runs (81 atoms): 169 to 555 s each on 16 vCPUs (AMD EPYC, Intel Xeon).", "PBEsol single point of a clean slab, with the search for lower states, in the DFT code (80 atoms): 418 s on 16 vCPUs (AMD EPYC).", "PBEsol states of a free atom in the DFT code (1 atoms): 10 s on 8 vCPUs (AMD EPYC).", "PBEsol single points for the adatom's vibrations in the DFT code, 4 runs (81 atoms): 182 to 431 s each on 16 vCPUs (AMD EPYC, Intel Xeon).", "r²SCAN+rVV10 single point of a clean slab, with the search for lower states, in the DFT code (80 atoms): 68 s on one H100.", "r²SCAN+rVV10 states of a free atom in the DFT code (1 atoms): 32 s on 8 vCPUs (AMD EPYC).", "r²SCAN+rVV10 points that settle a minimum, and its search for lower states, in the DFT code, 3 runs (81 atoms): 2,552 to 2,785 s each on 16 vCPUs (AMD EPYC, Intel Xeon).", "r²SCAN+rVV10 points that settle a saddle, and its search for lower states, in the DFT code, 5 runs (81 atoms): 2,263 to 4,349 s each on 16 vCPUs (AMD EPYC, Intel Xeon).", "r²SCAN+rVV10 points that settle a saddle, and its search for lower states, in the DFT code, 10 runs (81 atoms): 117 to 210 s each on one H100.", "r²SCAN+rVV10 single points that steer the search in the DFT code, 11 runs (81 atoms): 46 to 108 s each on one H100.", "r²SCAN+rVV10 points that settle a minimum, and its search for lower states, in the DFT code, 4 runs (81 atoms): 98 to 126 s each on one H100.", "RPBE relaxation of a bulk metal in the DFT code (1 atoms): 7 s on 8 vCPUs (AMD EPYC).", "RPBE relaxation of a clean slab, 2 runs (80 atoms): 242 to 484 s each on 16 vCPUs (AMD EPYC, Intel Xeon).", "RPBE single point of a clean slab, with the search for lower states, in the DFT code (80 atoms): 744 s on 16 vCPUs (Intel Xeon).", "RPBE states of a free atom in the DFT code (1 atoms): 9 s on 8 vCPUs (AMD EPYC).", "RPBE points that settle a minimum, and its search for lower states, in the DFT code, 3 runs (81 atoms): 469 to 593 s each on 16 vCPUs (AMD EPYC).", "RPBE points that settle a saddle, and its search for lower states, in the DFT code, 6 runs (81 atoms): 389 to 1,241 s each on 16 vCPUs (AMD EPYC, Intel Xeon).", "PBEsol points that settle a saddle, and its search for lower states, in the DFT code, 2 runs (81 atoms): 37 to 57 s each on one H100.", "RPBE points that settle a saddle, and its search for lower states, in the DFT code (81 atoms): 38 s on one H100."]}